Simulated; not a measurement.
{"formula": "Na3NbOF6", "space_group": "P2_12_12_1", "property": "Bader charges", "method": {"name": "r²SCAN, with Bader's analysis of the density", "program": "our DFT code", "known_error": "In our tests on over 100 crystals, our DFT code's and VASP's mean charges of an element differed by 0.01 e in the median, and by about 0.3 e at most, in perchlorates, where our DFT code's match a calculation with all the electrons."}, "notes": ["Sites are numbered by element in the order of the structure's list, and are given only where an element's atoms differ by 0.05 e or more.", "A Bader charge is not an oxidation state: in a salt it's usually smaller, and in an alloy it also counts how the atoms share the space.", "Our own script averages the atoms' charges, and gives any maximum of the density on a bond between two like atoms of a non-metal or metalloid to those atoms.", "The remaining notes are on the crystal's structure and ground state.", "In a wide-gap oxide of Ti, V, Nb, Ta, Mo or W, the gap in r²SCAN is typically 0 to 15% below the measured edge of absorption, by our tests."], "structure": {"cell": {"a": 5.628, "b": 5.732, "c": 16.765}, "sites": [["Na", "4a", 0.2148, 0.0075, 0.0047], ["Na", "4a", 0.2348, 0.0335, 0.7417], ["Na", "4a", 0.2394, 0.5156, 0.1245], ["Nb", "4a", 0.2454, 0.4907, 0.3749], ["O", "4a", 0.0144, 0.157, 0.6106], ["F", "4a", 0.0534, 0.2505, 0.4388], ["F", "4a", 0.0845, 0.1596, 0.1341], ["F", "4a", 0.0802, 0.2714, 0.2987], ["F", "4a", 0.1319, 0.1765, 0.8764], ["F", "4a", 0.1536, 0.4219, 0.7607], ["F", "4a", 0.2194, 0.6048, 0.4897]], "relaxed_in": "r²SCAN", "starting_structure": "a calculated one from the Materials Project"}, "values": {"mean_charges_e": {"Na": 0.91, "Nb": 2.99, "O": -1.07, "F": -0.78}, "charges_of_unlike_sites_e": {"F1": -0.77, "F2": -0.81, "F3": -0.76, "F4": -0.76, "F5": -0.78, "F6": -0.77}, "mean_basin_volumes_Å3": {"Na": 8.2, "Nb": 8.7, "O": 16.3, "F": 14.3}}, "ground_state": {"method": "r²SCAN", "program": "our DFT code", "energy_above_hull_meV_per_atom": 0, "magnetic_order": "none"}, "run_times": {"this_property": ["Our DFT code, r²SCAN single point with Bader charges (44 atoms, 80 k-points): 33 s on 16 vCPUs (AMD EPYC)."]}}